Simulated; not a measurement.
{"material": "amorphous SiO₂/largely crystalline HfO₂ with an oxide layer of 50% Al and 50% Sc", "family": "dipole layers between amorphous silica and largely crystalline hafnia", "design": {"dopant": "Sc", "codopant": "Al", "share": 50}, "added_cations_1e14_per_cm2": {"Al": 3.63, "Sc": 3.63}, "method": "Learned potentials made this structure. NEP89 quenched the two films, and PET-MAD relaxed them, and then, with every mass set to 25 u, melted the middle of the stack at 5000 K, held it at 3200 K for 4.5 ps, cooled it to 1400 K in 9 ps and then to 100 K, and relaxed it. r²SCAN at 500 eV (PAW, Γ point, dipole correction) then relaxed it for up to 12 steps, towards 0.12 eV/Å. Atoms tagged 0 stayed where the potentials put them, and those tagged 2 moved as one body. The undoped stacks' and crystalline oxides' values were calculated beforehand in the DFT code, with the same PAW files. A threshold shift is the vacuum step of a blank, which is the same stack with a layer of HfO₂, less this stack's.", "check_against_measurements": "This method missed its check: for six elements, differences between mean shifts were 0.32 V off, where 0.25 was allowed and predicting no change gives 0.44. That supports a large change's direction, and not its size. The other quantities are unchecked. Measured with Al alone, in other stacks: +40 mV for each 10¹⁴/cm² (Suarez-Segovia et al., IEEE Electron Device Letters), and +0.12 V for 0.56 nm of its oxide (Zheng et al., IEEE Transactions on Electron Devices, 2022). Measured with Sc alone, in other stacks: −0.05 V for a whole film of its oxide, with fixed charge taken out (Adachi et al., ECS Transactions 11(4), 157, 2007).", "limits": "There is no silicon channel, gate metal or fixed charge, and the layer was put at the interface by hand. The potentials have no explicit long-range electrostatics. PET-MAD's energies favour large dipoles more than r²SCAN's do, so it probably exaggerates differences between layers. The slab's free faces can set its gap. The melt's height is fixed by an assumed volume for each oxide, which the added thickness mostly repeats.", "note": "This is one small glass. Its step scatters from glass to glass by 0.6 to 1.2 V, depending on the layer, so only the mean of many is a prediction. A state's shares are as the DFT code divides it among the atoms, and another division would give other shares.", "zero_of_the_shifts": "The blank only adds HfO₂ to HfO₂, which should shift nothing, yet its vacuum step lies 0.26 ± 0.05 V from that of the stack with no layer, for an unknown cause. So the zero of these shifts is unsure by about that much, and those from the blank were mostly more negative than the measured ones. This layer's mean shift is negative from the blank and positive from the stack with no layer, so the calculation doesn't show which way it moves a threshold.", "threshold_shift_of_all_cells_V": {"mean": -0.108, "standard_error": 0.071, "cells": 127, "mean_from_the_stack_with_no_layer": 0.156}, "r2SCAN": {"vacuum_step_hafnia_less_silica_eV": -0.959, "slab_gap_eV": 3.959, "highest_filled_state_shares": {"Si": 0.0, "O": 0.93, "Hf": 0.01, "Al": 0.04, "Sc": 0.01}, "lowest_empty_state_shares": {"Si": 0.0, "O": 0.4, "Hf": 0.58, "Al": 0.0, "Sc": 0.02}, "threshold_shift_V": -0.434, "largest_force_left_eV_per_angstrom": 0.065, "dopants": {"Al": {"effective_coordination_number": 3.97, "oxygen_bond_angstrom": 1.771, "share_of_its_oxygens_on_Si": 0.36, "share_of_its_oxygens_on_Hf": 0.43}, "Sc": {"effective_coordination_number": 5.01, "oxygen_bond_angstrom": 2.089, "share_of_its_oxygens_on_Si": 0.22, "share_of_its_oxygens_on_Hf": 0.67}}, "Si_O_Si_bridges": 43, "oxygens_on_one_Si": 9, "O_O_bonds": 0}, "structure_from_the_learned_potentials": {"cell_angstrom": [10.5, 10.5, 29.0], "elements": "Si O O O O O O O O O Si Si O Si O O O O O Si O O Si Si Si O O Si O O O O O Si Si Si Si O O O Si O Si O O Si O Si O O O O O O O Si Si O O Si O Si Si O O Si O O O O O Si Hf Hf O Hf Hf O O O Hf O Hf O O O O O O O O O O O Hf Hf O O O O O O O O O O O Hf O O O Hf O Hf Hf O Hf O O Hf O Hf Hf O O Hf O O Hf O O Hf Hf O Hf O O O Hf O Hf O O Hf Al O O Al O Sc O O Al O O O Sc Sc O O Al O Sc O", "tags": "01001000000011111010000110011010001111010101011010101011001001100001111011121212221222222221112211222112122112121211121212221112211121211112122111111111111111111111", "positions_angstrom": [[1.001, 0.464, 6.47], [9.944, 6.011, 14.312], [0.733, 9.462, 5.844], [10.414, 1.648, 6.129], [2.705, 9.333, 12.114], [9.079, 9.995, 8.808], [3.467, 5.588, 7.683], [7.79, 6.24, 5.482], [2.524, 7.428, 5.857], [0.857, 7.606, 7.795], [3.625, 1.691, 6.934], [9.263, 5.832, 6.065], [0.14, 1.294, 10.236], [3.734, 0.064, 12.026], [5.284, 2.992, 14.337], [6.505, 4.256, 12.351], [6.73, 6.79, 15.072], [1.061, 4.887, 8.032], [10.193, 8.368, 15.148], [0.24, 6.236, 8.425], [2.949, 3.075, 7.421], [9.174, 3.035, 8.162], [0.988, 7.881, 6.193], [8.946, 5.712, 10.683], [3.562, 2.87, 10.803], [4.939, 6.402, 5.534], [7.831, 2.153, 6.104], [0.886, 1.534, 11.656], [10.355, 6.21, 10.012], [4.55, 7.909, 7.614], [4.837, 2.229, 10.05], [6.599, 3.22, 8.162], [0.977, 0.293, 8.076], [2.572, 4.368, 8.295], [7.924, 3.48, 12.109], [0.064, 10.423, 9.355], [1.082, 9.237, 11.925], [7.344, 9.182, 10.679], [10.41, 6.859, 5.472], [5.865, 7.815, 12.462], [3.802, 6.824, 6.649], [7.847, 2.665, 10.65], [9.294, 2.764, 6.538], [8.03, 4.93, 9.605], [5.089, 1.95, 6.266], [6.718, 7.749, 11.149], [2.751, 3.888, 9.842], [7.906, 3.385, 9.139], [2.669, 1.477, 11.361], [3.947, 0.714, 8.167], [4.453, 0.566, 13.34], [9.305, 6.053, 7.689], [0.675, 9.267, 10.333], [6.349, 5.993, 7.644], [0.446, 7.97, 12.642], [5.121, 4.055, 13.183], [7.565, 9.588, 9.138], [6.233, 4.165, 5.707], [0.626, 2.923, 12.276], [6.339, 5.727, 6.037], [6.504, 0.295, 8.912], [5.014, 0.724, 9.407], [0.45, 7.32, 14.179], [2.498, 0.951, 6.022], [7.126, 8.416, 8.119], [6.422, 2.822, 6.575], [9.533, 4.225, 5.813], [8.086, 6.893, 11.309], [5.759, 7.182, 9.942], [4.509, 5.507, 13.723], [4.598, 10.291, 10.674], [5.906, 7.376, 8.349], [3.547, 5.486, 18.112], [0.065, 5.49, 18.337], [1.763, 6.6, 17.935], [8.803, 7.044, 23.099], [5.298, 8.187, 19.356], [1.799, 8.299, 21.514], [5.151, 9.612, 17.74], [1.802, 0.324, 21.709], [3.552, 9.711, 21.998], [5.302, 8.299, 21.516], [8.746, 8.082, 19.391], [0.055, 5.895, 23.522], [3.552, 3.088, 23.47], [8.802, 5.572, 21.713], [0.052, 8.334, 23.471], [5.3, 3.048, 21.513], [7.048, 3.087, 23.469], [7.051, 8.337, 23.474], [3.553, 0.648, 23.523], [3.436, 4.182, 19.813], [10.463, 6.958, 19.676], [8.739, 1.49, 17.424], [3.552, 4.46, 21.998], [0.052, 9.709, 22.001], [0.274, 4.272, 19.942], [5.318, 6.827, 17.619], [0.053, 3.086, 23.467], [7.051, 0.647, 23.528], [1.802, 3.049, 21.513], [1.603, 4.069, 17.826], [10.412, 1.696, 19.595], [3.553, 5.897, 23.525], [8.926, 4.166, 18.226], [8.801, 8.299, 21.516], [5.304, 0.323, 21.709], [8.212, 2.618, 15.668], [9.122, 4.623, 11.902], [5.301, 5.574, 21.71], [3.642, 6.977, 19.571], [7.052, 9.71, 22.003], [1.962, 6.88, 14.448], [1.804, 7.044, 23.096], [5.242, 2.892, 19.466], [7.07, 6.879, 19.445], [7.194, 10.491, 17.579], [8.801, 0.323, 21.714], [5.3, 4.249, 18.041], [5.303, 1.794, 23.097], [0.133, 9.458, 19.897], [8.802, 1.795, 23.098], [5.302, 7.044, 23.099], [7.05, 5.898, 23.523], [3.544, 9.481, 19.818], [1.691, 2.775, 19.389], [7.044, 4.095, 19.868], [0.053, 0.647, 23.523], [1.803, 1.796, 23.096], [8.876, 6.616, 17.566], [6.764, 1.614, 19.037], [1.828, 8.104, 19.393], [7.051, 4.46, 21.998], [3.378, 4.849, 16.231], [0.053, 4.46, 21.997], [1.889, 4.071, 14.359], [7.032, 9.441, 19.747], [1.788, 9.447, 17.848], [8.612, 2.606, 19.365], [1.805, 5.574, 21.706], [3.342, 0.218, 17.823], [3.548, 8.338, 23.468], [8.801, 3.049, 21.514], [7.11, 5.263, 18.043], [5.708, 7.916, 16.242], [3.974, 3.64, 12.113], [0.626, 0.197, 12.536], [5.014, 1.36, 14.897], [8.956, 9.495, 17.977], [0.075, 0.169, 18.223], [7.402, 4.226, 16.258], [6.611, 1.12, 15.825], [5.396, 7.096, 13.936], [10.241, 3.018, 15.521], [7.199, 8.84, 16.404], [8.386, 2.81, 13.518], [1.972, 3.033, 16.092], [10.444, 4.049, 13.786], [1.599, 1.514, 17.655], [3.627, 1.678, 19.204], [2.913, 5.481, 14.684], [4.49, 8.068, 15.051], [8.567, 7.388, 15.666], [3.701, 1.314, 16.104]]}, "structure_after_r2SCAN": {"cell_angstrom": [10.5, 10.5, 29.0], "elements": "Si O O O O O O O O O Si Si O Si O O O O O Si O O Si Si Si O O Si O O O O O Si Si Si Si O O O Si O Si O O Si O Si O O O O O O O Si Si O O Si O Si Si O O Si O O O O O Si Hf Hf O Hf Hf O O O Hf O Hf O O O O O O O O O O O Hf Hf O O O O O O O O O O O Hf O O O Hf O Hf Hf O Hf O O Hf O Hf Hf O O Hf O O Hf O O Hf Hf O Hf O O O Hf O Hf O O Hf Al O O Al O Sc O O Al O O O Sc Sc O O Al O Sc O", "tags": "01001000000011111010000110011010001111010101011010101011001001100001111011121212221222222221112211222112122112121211121212221112211121211112122111111111111111111111", "positions_angstrom": [[1.001, 0.464, 6.47], [9.913, 6.069, 14.234], [0.733, 9.462, 5.844], [10.414, 1.648, 6.129], [2.693, 9.345, 12.108], [9.079, 9.995, 8.808], [3.467, 5.588, 7.683], [7.79, 6.24, 5.482], [2.524, 7.428, 5.857], [0.857, 7.606, 7.795], [3.625, 1.691, 6.934], [9.263, 5.832, 6.065], [0.103, 1.308, 10.206], [3.73, 0.061, 11.974], [5.271, 3.051, 14.268], [6.49, 4.294, 12.267], [6.68, 6.792, 15.026], [1.061, 4.887, 8.032], [10.186, 8.443, 15.057], [0.24, 6.236, 8.425], [2.949, 3.075, 7.421], [9.174, 3.035, 8.162], [0.988, 7.881, 6.193], [8.942, 5.72, 10.663], [3.552, 2.856, 10.776], [4.939, 6.402, 5.534], [7.831, 2.153, 6.104], [0.871, 1.548, 11.61], [10.356, 6.223, 10.009], [4.55, 7.909, 7.614], [4.839, 2.22, 10.043], [6.599, 3.22, 8.162], [0.977, 0.293, 8.076], [2.572, 4.368, 8.295], [7.895, 3.491, 12.058], [0.057, 10.432, 9.343], [1.076, 9.265, 11.898], [7.366, 9.19, 10.677], [10.41, 6.859, 5.472], [5.888, 7.866, 12.445], [3.802, 6.824, 6.649], [7.836, 2.651, 10.623], [9.294, 2.764, 6.538], [8.028, 4.933, 9.59], [5.089, 1.95, 6.266], [6.733, 7.762, 11.136], [2.742, 3.888, 9.833], [7.906, 3.385, 9.139], [2.653, 1.466, 11.305], [3.947, 0.714, 8.167], [4.491, 0.61, 13.238], [9.305, 6.053, 7.689], [0.696, 9.288, 10.304], [6.349, 5.993, 7.644], [0.418, 7.99, 12.569], [5.108, 4.098, 13.107], [7.565, 9.588, 9.138], [6.233, 4.165, 5.707], [0.625, 2.948, 12.196], [6.339, 5.727, 6.037], [6.504, 0.295, 8.912], [5.015, 0.721, 9.396], [0.425, 7.369, 14.113], [2.498, 0.951, 6.022], [7.126, 8.416, 8.119], [6.422, 2.822, 6.575], [9.533, 4.225, 5.813], [8.09, 6.896, 11.298], [5.768, 7.186, 9.941], [4.484, 5.553, 13.595], [4.578, 10.257, 10.626], [5.906, 7.376, 8.349], [3.529, 5.498, 17.928], [0.037, 5.486, 18.113], [1.737, 6.599, 17.728], [8.772, 7.046, 22.868], [5.258, 8.172, 19.155], [1.768, 8.3, 21.284], [5.107, 9.545, 17.474], [1.771, 0.326, 21.478], [3.521, 9.712, 21.768], [5.271, 8.3, 21.286], [8.725, 8.067, 19.17], [0.024, 5.896, 23.292], [3.521, 3.09, 23.239], [8.771, 5.574, 21.482], [0.021, 8.336, 23.24], [5.269, 3.05, 21.282], [7.017, 3.088, 23.238], [7.02, 8.339, 23.243], [3.522, 0.649, 23.292], [3.414, 4.188, 19.599], [10.435, 6.943, 19.46], [8.752, 1.479, 17.265], [3.521, 4.461, 21.767], [0.021, 9.711, 21.77], [0.22, 4.258, 19.709], [5.267, 6.845, 17.444], [0.022, 3.088, 23.237], [7.02, 0.649, 23.297], [1.771, 3.051, 21.282], [1.577, 4.066, 17.622], [10.398, 1.69, 19.393], [3.522, 5.899, 23.295], [8.9, 4.17, 17.984], [8.77, 8.301, 21.286], [5.273, 0.325, 21.478], [8.227, 2.62, 15.538], [9.109, 4.621, 11.869], [5.27, 5.575, 21.479], [3.595, 6.987, 19.39], [7.02, 9.711, 21.772], [1.931, 6.92, 14.377], [1.772, 7.046, 22.866], [5.222, 2.904, 19.243], [7.036, 6.893, 19.231], [7.198, 10.5, 17.429], [8.77, 0.324, 21.483], [5.271, 4.257, 17.817], [5.272, 1.796, 22.866], [0.103, 9.45, 19.67], [8.771, 1.797, 22.867], [5.27, 7.046, 22.868], [7.019, 5.9, 23.292], [3.518, 9.504, 19.578], [1.665, 2.768, 19.176], [7.019, 4.117, 19.634], [0.022, 0.649, 23.293], [1.772, 1.798, 22.866], [8.841, 6.635, 17.377], [6.751, 1.638, 18.838], [1.784, 8.102, 19.166], [7.02, 4.462, 21.767], [3.37, 4.848, 16.058], [0.022, 4.462, 21.767], [1.872, 4.126, 14.202], [6.991, 9.459, 19.498], [1.756, 9.443, 17.626], [8.612, 2.638, 19.158], [1.774, 5.576, 21.476], [3.307, 0.206, 17.628], [3.517, 8.34, 23.238], [8.77, 3.05, 21.284], [7.063, 5.276, 17.8], [5.627, 8.055, 16.142], [3.95, 3.633, 12.078], [0.614, 0.224, 12.506], [5.034, 1.409, 14.785], [8.942, 9.48, 17.76], [0.048, 0.173, 18.002], [7.375, 4.223, 16.048], [6.61, 1.157, 15.69], [5.383, 7.105, 13.88], [10.258, 3.045, 15.386], [7.168, 8.914, 16.185], [8.347, 2.778, 13.43], [1.976, 3.032, 15.91], [10.442, 4.108, 13.687], [1.583, 1.508, 17.452], [3.615, 1.689, 18.977], [2.893, 5.524, 14.545], [4.441, 8.112, 14.914], [8.517, 7.473, 15.527], [3.693, 1.34, 15.942]]}, "run_times": ["melt and quench of 2 cells with the learned potential PET-MAD, 64 runs (164 atoms): 2,060 to 5,225 s each on 4 vCPUs (AMD EPYC, Intel Xeon).", "r²SCAN relaxation, 128 runs (164 atoms): 98 to 963 s each on 16 vCPUs (AMD EPYC, Intel Xeon).", "HSE06 single point, 4 runs (164 atoms): 377 to 1,376 s each on 16 vCPUs (AMD EPYC, Intel Xeon)."]}